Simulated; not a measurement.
{"formula": "LaAuBi", "space_group": "C2/m", "property": "Bader charges", "method": {"name": "r²SCAN+rVV10, with Bader's analysis of the density", "program": "our DFT code", "known_error": "In our tests on over 100 crystals, our DFT code's and VASP's mean charges of an element differed by 0.01 e in the median, and by about 0.3 e at most, in perchlorates, where our DFT code's match a calculation with all the electrons."}, "notes": ["A Bader charge is not an oxidation state: in a salt it's usually smaller, and in an alloy it also counts how the atoms share the space.", "Our own script averages the atoms' charges, and gives any maximum of the density on a bond between two like atoms of a non-metal or metalloid to those atoms.", "Electrons between the atoms, as in an electride, count as an atom's unless the density has a maximum there.", "The values leave out spin–orbit coupling."], "caution": "The crystal's structure or ground state is in some doubt; see the notes after the results.", "values": {"mean_charges_e": {"La": 1.54, "Au": -0.87, "Bi": -0.67}, "mean_basin_volumes_Å3": {"La": 23.7, "Au": 26.1, "Bi": 33.0}}, "structure": {"cell": {"a": 12.055, "b": 4.541, "c": 7.638, "beta": 127.62}, "sites": [["La", "4i", 0.0449, 0, 0.2873], ["Au", "4i", 0.362, 0, 0.9152], ["Bi", "4i", 0.3206, 0, 0.2846]], "relaxed_in": "r²SCAN+rVV10", "starting_structure": "a calculated one from the Alexandria database"}, "ground_state": {"method": "r²SCAN+rVV10", "program": "our DFT code", "energy_above_hull_meV_per_atom": 109, "magnetic_order": "none"}, "notes_on_the_results": {"notes": ["The remaining notes are on the crystal's structure and ground state.", "Another structure of this formula, one built by analogy with a form of LaAuSb, in space group P6_3/mmc, lies 78 meV per atom below the crystal."]}, "run_times": {"this_property": ["Our DFT code, r²SCAN+rVV10 single point with Bader charges (6 atoms, 576 k-points): 25 s on 16 vCPUs (Intel Xeon)."]}}